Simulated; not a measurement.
{"formula": "Ba2Ca4Ni", "space_group": "I4/mmm", "property": "electric field gradients and quadrupole couplings", "method": {"name": "r²SCAN", "program": "our DFT code", "known_error": "These runs use our DFT code's usual PAW data, as the ground state did."}, "notes": ["The gradients are for atoms at rest. Vzz is the tensor's principal value of largest size. A coupling is the size of eQVzz/h, for the isotope's tabulated quadrupole moment Q (Stone, IAEA, INDC(NDS)-0833, 2021). A site's number counts its element's sites in the structure's order.", "The gradients are those of the magnetic state, whose order, uneven filling of the orbitals or slight distortion can give a site a gradient or an asymmetry that the structure's symmetry forbids. Where it makes a site's atoms differ, the largest is given. An NQR line leaves out the hyperfine field of that order, which would split it.", "The remaining notes are on the crystal's structure and ground state.", "r²SCAN can give a metal moments that are too large, or that the real one lacks, and can choose the wrong order."], "caution": "Some of these results are doubtful; see the notes after them.", "structure": {"cell": {"a": 5.522, "c": 21.976}, "sites": [["Ba", "4e", 0, 0, 0.3177], ["Ca", "4c", 0, 0.5, 0], ["Ca", "4e", 0, 0, 0.1218], ["Ni", "2a", 0, 0, 0]], "relaxed_in": "r²SCAN", "starting_structure": "a calculated one from the Alexandria database"}, "values": {"sites": {"Ba": {"Vzz_1e21_V_per_m2": -0.12, "asymmetry": 0.0, "Vzz_axis": "along c", "isotope": "137Ba", "quadrupole_coupling_size_MHz": 0.681, "highest_NQR_line_MHz": 0.34}, "Ca1": {"Vzz_1e21_V_per_m2": -3.71, "asymmetry": 0.31, "isotope": "43Ca", "quadrupole_coupling_size_MHz": 3.66, "highest_NQR_line_MHz": 0.778}, "Ca2": {"Vzz_1e21_V_per_m2": -2.97, "asymmetry": 0.0, "isotope": "43Ca", "quadrupole_coupling_size_MHz": 2.93, "highest_NQR_line_MHz": 0.627}, "Ni": {"Vzz_1e21_V_per_m2": 1.16, "asymmetry": 0.0, "isotope": "61Ni", "quadrupole_coupling_size_MHz": 4.56, "highest_NQR_line_MHz": 2.28}}}, "ground_state": {"method": "r²SCAN", "program": "our DFT code", "energy_above_hull_meV_per_atom": null, "magnetic_order": "ferromagnetic", "kind_of_order_is_decided_in_this_method": false}, "notes_on_the_results": {"notes": ["The gradient at Ni is less sure than the known error says. In our repeats of gradients over 0.3 × 10²¹ V/m² that passed our other checks, our DFT code's and VASP's sizes differed by over a quarter at 17 of 48 sites of Ni, against 4% of the sites of most other elements.", "At Ca1, Ca2 and Ni, a coarser mesh of k-points may change the gradient by up to a quarter, or by 0.04 × 10²¹ V/m² where it is small.", "The remaining notes are on the crystal's structure and ground state.", "The magnetic order is undecided, since no order with opposed spins was tried.", "We don't give the energy above the hull, which is in doubt."]}, "run_times": {"this_property": ["Our DFT code, r²SCAN single point with electric field gradients (7 atoms, 1,125 k-points, spin-polarised): 6.9 min on 4 vCPUs (Intel Xeon).", "Our DFT code, r²SCAN single point with electric field gradients on a coarser k-mesh as a check (7 atoms, 512 k-points, spin-polarised): 4.7 min on 4 vCPUs (Intel Xeon).", "Together these used 46 vCPU-minutes."]}}